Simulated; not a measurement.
{"formula": "Rb2Li14Sn3O14", "space_group": "Immm", "property": "spin–orbit splittings at the band edges", "method": {"name": "r²SCAN with spin–orbit coupling", "program": "dft", "known_error": "In our tests on 11 semiconductors with no atom heavier than tellurium, r²SCAN's split-off energies were typically 5% under the measured ones (in Carrier and Wei, arXiv:cond-mat/0403409), while its gaps are usually too narrow, and its spin splittings have had only one test against measurement (Sakano et al., arXiv:1205.3005)."}, "notes": ["The bands, and so the gap, were made self-consistent with spin–orbit coupling, with no atom moved.", "The crystal has an inversion, which with time reversal keeps every level twofold, so no band's spins are split.", "Coordinates of k are in the reciprocal axes of the conventional cell.", "The remaining notes are on the crystal's structure and ground state.", "The gap in r²SCAN is typically 20 to 30% too narrow, by our tests."], "values": {"r²SCAN_gap_without_the_coupling_eV": 4.11, "r²SCAN_gap_with_the_coupling_eV": 4.11, "valence_top_at": "near k = (0.13, 0, 0.04)", "conduction_bottom_at": "Γ", "valence_spin_splitting_meV": 0, "valence_spin_splitting_coefficient_α_eV_Å": 0, "conduction_spin_splitting_meV": 0, "conduction_spin_splitting_coefficient_α_eV_Å": 0}, "structure": {"cell": {"a": 7.187, "b": 7.778, "c": 12.445}, "sites": [["Rb", "4e", 0.2674, 0, 0], ["Li", "4g", 0, 0.3407, 0], ["Li", "8l", 0, 0.3552, 0.2706], ["Li", "16o", 0.2274, 0.3418, 0.1357], ["Sn", "2c", 0.5, 0.5, 0], ["Sn", "4i", 0, 0, 0.2311], ["O", "4f", 0.2125, 0.5, 0], ["O", "8l", 0, 0.1781, 0.3733], ["O", "8l", 0, 0.2107, 0.1324], ["O", "8m", 0.2847, 0, 0.2454]], "relaxed_in": "r²SCAN", "starting_structure": "a guess, made by putting other elements into another crystal's structure, and relaxing or resizing it with learned potentials"}, "ground_state": {"method": "r²SCAN", "program": "dft", "energy_above_hull_meV_per_atom": 0, "magnetic_order": "none"}, "notes_on_the_results": {"notes": ["Without the coupling, neither edge is a threefold level that lies clear of the other bands, so no split-off energy is given."]}, "run_times": {"this_property": ["r²SCAN+SOC single point with band energies (33 atoms, 32 k-points, with a search for the band edges over many further k-points): 18 s on 16 vCPUs (AMD EPYC)."]}}